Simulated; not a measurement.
{"formula": "HfTa5B4", "space_group": "P4/m", "property": "relaxed structure and formation energy", "method": {"name": "r²SCAN", "program": "dft", "known_error": "On alloys and other crystals with few anions or none in our tests, it missed measured formation enthalpies by 0.05 eV per atom and volumes by 1.5% on average. Its competing phases and elements may have used any of our builds. Put on one zero, their energies agreed within 0.13 meV per atom in nine of ten, but about one magnetic run in fifty ended in another state."}, "notes": ["A learned potential took the relaxation's first steps, and DFT finished it. No distortion of lower symmetry was looked for, except any that an order of spins or orbitals brings, so the crystal may be unstable against one.", "The values with spin–orbit coupling rest on a further run, with no atom moved. All the others leave it out.", "The hull is built from a list of measured and predicted phases of these elements, in the same method. Most of those were relaxed by a learned potential and then loosely by DFT, which in a few left the potential's cell as it was.", "In our tests the cohesive energies of 22 transition metals missed by 0.4 eV per atom on average, and a compound carries its elements' errors in proportion.", "The states at the Fermi level are averaged over about 0.1 eV.", "A label such as Ta1 counts that element's sites, in the structure's order.", "The formation energy is relative to hcp Hf, bcc Ta and α-rhombohedral B.", "Our list of phases has no other structure of this formula, so none was compared.", "The relaxed crystal is itself among the listed phases, one from the Materials Project."], "structure": {"cell": {"a": 6.234, "c": 3.298}, "sites": [["Hf", "1a", 0, 0, 0], ["Ta", "1c", 0.5, 0.5, 0], ["Ta", "4k", 0.179, 0.3272, 0.5], ["B", "4j", 0.107, 0.6057, 0]], "relaxed_in": "r²SCAN", "before_relaxation": {"source": "a calculated one from the Alexandria database", "space_group": "P4/m", "cell": {"a": 6.269, "c": 3.305}, "sites": [["Hf", "1a", 0, 0, 0], ["Ta", "1c", 0.5, 0.5, 0], ["Ta", "4k", 0.179, 0.3269, 0.5], ["B", "4j", 0.1065, 0.6051, 0]]}}, "values": {"formation_energy_eV_per_atom": -0.658, "energy_above_hull_meV_per_atom": 67, "cohesive_energy_eV_per_atom": 7.75, "band_gap_eV": 0.0, "states_at_fermi_level_per_eV_per_atom": 0.33, "unenhanced_sommerfeld_coefficient_mJ_per_K2_per_mol_of_atoms": 0.78, "density_g_per_cm3": 14.6, "volume_Å3_per_atom": 12.82, "magnetic_order": "none", "formation_energy_with_spin_orbit_eV_per_atom": -0.66, "band_gap_with_spin_orbit_eV": 0.0, "states_at_fermi_level_with_spin_orbit_per_eV_per_atom": 0.34, "dimensions_of_bonding": 3, "is_polar": false, "nearest_neighbours_Å": {"B–B": 1.88, "Ta–B": 2.44, "Hf–B": 2.55}, "neighbours": {"Hf": "4 B at 2.55 Å, 8 Ta at 2.85 Å and 2 Hf at 3.30 Å", "Ta1": "4 B at 2.54 Å and 10 Ta (8 at 2.81 and 2 at 3.30 Å)", "Ta2": "6 B (2 at 2.44, 2 at 2.46 and 2 at 2.53 Å), 9 Ta at 2.81 to 3.30 Å and 2 Hf at 2.85 Å", "B": "1 B at 1.88 Å, 7 Ta at 2.44 to 2.54 Å and 1 Hf at 2.55 Å"}, "lowest_mixture_of_other_formulas": [{"formula": "Ta3B2", "space_group": "P4/mbm", "share_of_atoms": 0.833, "formation_energy_eV_per_atom": -0.741, "structure_is_from": "the Materials Project"}, {"formula": "HfB2", "space_group": "P6/mmm", "share_of_atoms": 0.1, "formation_energy_eV_per_atom": -1.07, "structure_is_from": "the Materials Project"}, {"formula": "Hf", "share_of_atoms": 0.067}], "energy_above_that_mixture_meV_per_atom": 67}, "notes_on_the_results": {"notes": ["No lower state came from starting with parallel spins."]}, "run_times": {"relaxation_and_ground_state": ["The learned potential PET-MAD, first guess at the structure, which DFT may not use (10 atoms): 18 s on 4 vCPUs (Intel Xeon).", "r²SCAN single point, 5 runs (10 atoms): from 4 s (252 k-points, light settings) to 21 s (252 k-points, spin-polarised, light settings) on 4 vCPUs, summing to 73 s.", "r²SCAN relaxation (10 atoms, 300 k-points, 6 steps): 7 s on 16 vCPUs (Intel Xeon).", "r²SCAN single point with band energies (10 atoms, 350 k-points, bands at 243 k-points): 14 s on 16 vCPUs (Intel Xeon).", "r²SCAN single point with density of states (10 atoms, 225 k-points, 1,800-point k-mesh for the density of states): 9 s on 16 vCPUs (Intel Xeon).", "r²SCAN+SOC single point with density of states (10 atoms, 225 k-points, 1,800-point k-mesh for the density of states): 35 s on 16 vCPUs (Intel Xeon).", "Together these used 23 vCPU-minutes."]}}